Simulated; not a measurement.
{"material": "amorphous SiO₂/largely crystalline HfO₂ with an oxide layer of 50% Ag and 50% Ge", "family": "dipole layers between amorphous silica and largely crystalline hafnia", "design": {"dopant": "Ag", "codopant": "Ge", "share": 50}, "added_cations_1e14_per_cm2": {"Ag": 3.63, "Ge": 3.63}, "method": "Learned potentials made this structure. NEP89 quenched the two films, and PET-MAD relaxed them, and then, with every mass set to 25 u, melted the middle of the stack at 5000 K, held it at 3200 K for 4.5 ps, cooled it to 1400 K in 9 ps and then to 100 K, and relaxed it. r²SCAN at 500 eV (PAW, Γ point, dipole correction) then relaxed it for up to 12 steps, towards 0.12 eV/Å. Atoms tagged 0 stayed where the potentials put them, and those tagged 2 moved as one body. The undoped stacks' and crystalline oxides' values were calculated beforehand in the DFT code, with the same PAW files. A threshold shift is the vacuum step of a blank, which is the same stack with a layer of HfO₂, less this stack's.", "check_against_measurements": "This method missed its check: for six elements, differences between mean shifts were 0.32 V off, where 0.25 was allowed and predicting no change gives 0.44. That supports a large change's direction, and not its size. The other quantities are unchecked. No measured shift was compared for Ag. No measured shift was compared for Ge.", "limits": "There is no silicon channel, gate metal or fixed charge, and the layer was put at the interface by hand. The potentials have no explicit long-range electrostatics. PET-MAD's energies favour large dipoles more than r²SCAN's do, so it probably exaggerates differences between layers. The slab's free faces can set its gap. The melt's height is fixed by an assumed volume for each oxide, which the added thickness mostly repeats.", "note": "This is one small glass. Its step scatters from glass to glass by 0.6 to 1.2 V, depending on the layer, so only the mean of many is a prediction. A state's shares are as the DFT code divides it among the atoms, and another division would give other shares.", "zero_of_the_shifts": "The blank only adds HfO₂ to HfO₂, which should shift nothing, yet its vacuum step lies 0.26 ± 0.05 V from that of the stack with no layer, for an unknown cause. So the zero of these shifts is unsure by about that much, and those from the blank were mostly more negative than the measured ones.", "threshold_shift_of_all_cells_V": {"mean": -0.768, "standard_error": 0.079, "cells": 123, "mean_from_the_stack_with_no_layer": -0.512}, "r2SCAN": {"vacuum_step_hafnia_less_silica_eV": -1.34, "slab_gap_eV": 2.834, "highest_filled_state_shares": {"O": 0.33, "Si": 0.0, "Hf": 0.03, "Ag": 0.63, "Ge": 0.01}, "lowest_empty_state_shares": {"O": 0.51, "Si": 0.01, "Hf": 0.15, "Ag": 0.27, "Ge": 0.06}, "threshold_shift_V": 0.793, "largest_force_left_eV_per_angstrom": 0.085, "dopants": {"Ag": {"effective_coordination_number": 3.07, "oxygen_bond_angstrom": 2.286, "share_of_its_oxygens_on_Si": 0.08, "share_of_its_oxygens_on_Hf": 0.83}, "Ge": {"effective_coordination_number": 4.14, "oxygen_bond_angstrom": 1.767, "share_of_its_oxygens_on_Si": 0.31, "share_of_its_oxygens_on_Hf": 0.56}}, "Si_O_Si_bridges": 43, "oxygens_on_one_Si": 10, "O_O_bonds": 0}, "structure_from_the_learned_potentials": {"cell_angstrom": [10.5, 10.5, 29.0], "elements": "O O Si Si O O O O O Si O O O Si Si Si O O Si O Si O O Si O Si O Si O O O O O O O Si Si O Si O Si Si Si O O O Si Si O Si O O O O Si O O Si O O O O O O Si O O O O O Si O Hf O O O O Hf Hf Hf O O O O O Hf O Hf O Hf O O O O Hf Hf O O Hf O O O Hf Hf Hf O O O O Hf O O Hf O O Hf Hf O O O O O O O O Hf O Hf O O O O Hf O O O Hf Hf O Hf O O Hf O Ag O O O Ge Ag O Ge Ge Ag O Ag O O Ge O O O", "tags": "010111000101001111101011001110110110000000100001010000011011101101010011221212221111212121112222121211121222112221121122122111121112122122211212111111111111111111", "positions_angstrom": [[4.548, 9.423, 6.325], [9.864, 3.492, 9.404], [1.286, 8.733, 8.934], [0.714, 2.635, 9.745], [4.323, 1.234, 13.199], [3.247, 0.657, 10.517], [8.358, 1.677, 8.495], [8.595, 7.397, 7.788], [8.01, 4.345, 7.6], [4.655, 6.266, 10.298], [7.079, 8.586, 5.835], [0.752, 1.571, 10.97], [4.397, 6.359, 8.712], [4.321, 5.8, 7.215], [5.854, 8.346, 11.995], [4.522, 10.363, 14.083], [9.11, 8.956, 10.031], [7.371, 2.047, 14.165], [7.402, 5.944, 11.323], [0.946, 1.65, 8.477], [9.322, 7.515, 9.263], [2.76, 8.645, 8.246], [5.85, 1.134, 9.675], [4.29, 2.735, 12.501], [8.089, 6.135, 5.609], [7.242, 4.876, 6.256], [9.024, 8.286, 12.645], [4.315, 1.66, 9.796], [5.085, 9.116, 13.212], [6.336, 0.711, 5.353], [6.923, 9.381, 11.382], [0.948, 5.152, 12.079], [6.229, 2.314, 7.392], [4.791, 7.785, 10.903], [2.848, 3.474, 12.642], [0.662, 1.818, 6.866], [0.393, 9.435, 6.259], [3.767, 2.085, 8.327], [6.037, 2.273, 5.795], [2.039, 2.406, 6.29], [8.977, 3.139, 8.064], [6.831, 1.205, 8.393], [1.769, 0.309, 11.124], [0.237, 0.528, 5.96], [6.647, 10.227, 7.772], [4.456, 2.57, 5.654], [3.451, 2.866, 6.909], [8.558, 9.362, 11.518], [1.895, 8.942, 5.817], [2.279, 4.496, 11.468], [9.952, 2.892, 6.781], [6.951, 3.549, 5.283], [3.434, 4.455, 7.192], [9.718, 8.455, 5.666], [8.378, 7.651, 6.201], [4.522, 2.815, 10.901], [1.884, 3.699, 10.09], [3.227, 8.516, 6.672], [9.19, 8.422, 16.709], [8.511, 6.491, 10.241], [0.655, 8.346, 14.64], [3.613, 6.975, 6.345], [5.488, 3.62, 13.121], [3.417, 5.575, 11.069], [6.135, 9.835, 6.274], [6.07, 5.477, 10.507], [0.512, 7.299, 9.11], [6.733, 7.019, 12.422], [0.296, 9.447, 7.872], [5.799, 5.492, 6.649], [6.362, 3.264, 14.426], [1.335, 9.482, 10.338], [1.522, 0.193, 22.187], [5.357, 8.947, 21.708], [6.357, 9.029, 18.145], [0.154, 0.197, 23.66], [1.384, 7.229, 20.032], [9.359, 1.943, 23.287], [1.522, 7.193, 22.186], [9.359, 8.941, 23.29], [1.398, 3.767, 20.088], [8.179, 4.822, 12.162], [0.729, 9.594, 17.695], [9.444, 0.093, 19.649], [5.402, 7.196, 23.666], [9.011, 7.878, 14.592], [8.214, 0.193, 23.716], [5.64, 5.354, 19.555], [2.634, 1.943, 21.904], [9.874, 4.7, 13.158], [6.533, 3.578, 20.072], [9.162, 2.884, 19.17], [0.155, 7.196, 23.661], [8.214, 3.694, 23.714], [4.106, 8.942, 23.291], [6.771, 7.193, 22.192], [7.157, 4.544, 15.026], [0.107, 5.449, 21.703], [2.522, 0.155, 18.291], [7.882, 1.943, 21.904], [4.065, 0.234, 19.74], [10.087, 2.877, 13.746], [9.092, 1.18, 13.805], [1.522, 3.693, 22.186], [4.938, 8.751, 19.506], [8.213, 7.192, 23.717], [5.402, 0.195, 23.665], [7.883, 5.444, 21.903], [9.167, 7.498, 19.205], [5.077, 2.009, 19.606], [7.885, 8.942, 21.904], [5.403, 3.695, 23.666], [4.106, 5.442, 23.292], [9.772, 6.028, 14.578], [1.838, 5.411, 17.593], [4.107, 1.942, 23.293], [8.075, 1.265, 18.847], [6.549, 7.191, 20.0], [0.108, 8.947, 21.704], [5.356, 5.448, 21.709], [4.084, 4.001, 19.33], [0.154, 3.694, 23.659], [2.962, 3.694, 23.714], [5.515, 0.107, 15.374], [8.822, 9.95, 14.831], [7.659, 7.621, 17.892], [4.588, 5.744, 15.637], [6.771, 0.192, 22.193], [6.599, 0.548, 20.078], [1.388, 1.814, 17.943], [7.276, 7.226, 15.716], [2.962, 0.193, 23.715], [2.397, 5.499, 19.396], [0.107, 1.948, 21.701], [2.635, 8.943, 21.9], [1.438, 0.148, 20.05], [9.358, 5.443, 23.288], [6.77, 3.694, 22.192], [5.356, 1.948, 21.708], [0.41, 2.064, 19.585], [6.633, 5.76, 17.72], [2.961, 7.193, 23.714], [0.052, 8.852, 19.58], [2.634, 5.443, 21.902], [3.821, 7.438, 16.61], [8.983, 0.34, 12.04], [5.224, 2.867, 15.543], [1.685, 10.435, 12.689], [6.265, 5.784, 15.897], [2.904, 3.648, 16.744], [4.086, 6.72, 19.469], [1.488, 9.828, 14.303], [9.896, 10.084, 16.458], [1.209, 6.648, 16.002], [3.148, 9.89, 14.853], [9.343, 5.165, 19.702], [3.88, 1.515, 17.479], [3.516, 8.928, 18.051], [5.317, 1.422, 16.498], [0.504, 0.495, 15.227], [8.859, 0.822, 17.08], [6.331, 1.87, 17.861]]}, "structure_after_r2SCAN": {"cell_angstrom": [10.5, 10.5, 29.0], "elements": "O O Si Si O O O O O Si O O O Si Si Si O O Si O Si O O Si O Si O Si O O O O O O O Si Si O Si O Si Si Si O O O Si Si O Si O O O O Si O O Si O O O O O O Si O O O O O Si O Hf O O O O Hf Hf Hf O O O O O Hf O Hf O Hf O O O O Hf Hf O O Hf O O O Hf Hf Hf O O O O Hf O O Hf O O Hf Hf O O O O O O O O Hf O Hf O O O O Hf O O O Hf Hf O Hf O O Hf O Ag O O O Ge Ag O Ge Ge Ag O Ag O O Ge O O O", "tags": "010111000101001111101011001110110110000000100001010000011011101101010011221212221111212121112222121211121222112221121122122111121112122122211212111111111111111111", "positions_angstrom": [[4.548, 9.423, 6.325], [9.877, 3.49, 9.397], [1.286, 8.733, 8.934], [0.745, 2.662, 9.736], [4.534, 1.408, 13.115], [3.337, 0.653, 10.467], [8.358, 1.677, 8.495], [8.595, 7.397, 7.788], [8.01, 4.345, 7.6], [4.699, 6.33, 10.288], [7.079, 8.586, 5.835], [0.85, 1.602, 10.964], [4.397, 6.359, 8.712], [4.321, 5.8, 7.215], [5.937, 8.43, 11.95], [4.766, 10.561, 14.014], [9.146, 9.012, 9.948], [7.547, 2.276, 13.932], [7.441, 6.006, 11.313], [0.946, 1.65, 8.477], [9.338, 7.545, 9.244], [2.76, 8.645, 8.246], [5.886, 1.157, 9.689], [4.409, 2.896, 12.419], [8.089, 6.135, 5.609], [7.242, 4.876, 6.256], [9.137, 8.429, 12.568], [4.36, 1.694, 9.776], [5.214, 9.255, 13.163], [6.336, 0.711, 5.353], [6.999, 9.451, 11.309], [1.003, 5.253, 12.02], [6.229, 2.314, 7.392], [4.852, 7.852, 10.885], [2.941, 3.572, 12.606], [0.662, 1.818, 6.866], [0.393, 9.435, 6.259], [3.767, 2.085, 8.327], [6.037, 2.273, 5.795], [2.039, 2.406, 6.29], [8.977, 3.139, 8.064], [6.831, 1.205, 8.393], [1.868, 0.335, 11.067], [0.237, 0.528, 5.96], [6.647, 10.227, 7.772], [4.456, 2.57, 5.654], [3.451, 2.866, 6.909], [8.63, 9.469, 11.426], [1.895, 8.942, 5.817], [2.325, 4.564, 11.428], [9.952, 2.892, 6.781], [6.951, 3.549, 5.283], [3.434, 4.455, 7.192], [9.718, 8.455, 5.666], [8.378, 7.651, 6.201], [4.55, 2.912, 10.809], [1.902, 3.746, 10.067], [3.227, 8.516, 6.672], [9.505, 8.727, 16.602], [8.545, 6.546, 10.238], [0.949, 8.541, 14.538], [3.613, 6.975, 6.345], [5.608, 3.842, 12.955], [3.459, 5.646, 11.052], [6.135, 9.835, 6.274], [6.113, 5.544, 10.494], [0.512, 7.299, 9.11], [6.807, 7.106, 12.394], [0.296, 9.447, 7.872], [5.799, 5.492, 6.649], [6.576, 3.524, 14.206], [1.361, 9.509, 10.323], [1.933, 0.547, 21.986], [5.768, 9.301, 21.507], [6.727, 9.355, 17.951], [0.565, 0.55, 23.459], [1.781, 7.59, 19.834], [9.77, 2.296, 23.087], [1.933, 7.547, 21.985], [9.77, 9.295, 23.089], [1.814, 4.103, 19.893], [8.24, 4.886, 12.136], [1.084, 9.894, 17.524], [9.844, 0.472, 19.446], [5.813, 7.55, 23.465], [9.333, 8.1, 14.509], [8.625, 0.546, 23.515], [6.015, 5.656, 19.366], [3.045, 2.297, 21.703], [9.952, 4.861, 13.132], [6.942, 3.901, 19.869], [9.592, 3.255, 18.952], [0.566, 7.549, 23.46], [8.625, 4.047, 23.514], [4.518, 9.295, 23.09], [7.182, 7.547, 21.992], [7.428, 4.779, 14.802], [0.518, 5.802, 21.502], [2.891, 0.454, 18.093], [8.293, 2.297, 21.703], [4.451, 0.552, 19.56], [10.276, 3.04, 13.642], [9.25, 1.37, 13.609], [1.933, 4.047, 21.986], [5.318, 9.084, 19.315], [8.624, 7.546, 23.516], [5.814, 0.548, 23.464], [8.294, 5.798, 21.702], [9.533, 7.829, 19.074], [5.45, 2.325, 19.412], [8.296, 9.296, 21.703], [5.814, 4.048, 23.466], [4.517, 5.796, 23.092], [10.007, 6.229, 14.512], [2.204, 5.714, 17.434], [4.518, 2.295, 23.092], [8.466, 1.651, 18.677], [6.942, 7.516, 19.781], [0.519, 9.301, 21.503], [5.767, 5.801, 21.508], [4.48, 4.312, 19.141], [0.565, 4.048, 23.458], [3.373, 4.048, 23.514], [5.836, 0.347, 15.233], [9.133, 10.197, 14.684], [7.994, 7.908, 17.77], [4.936, 6.054, 15.432], [7.182, 0.546, 21.992], [7.002, 0.891, 19.887], [1.77, 2.12, 17.737], [7.606, 7.497, 15.578], [3.373, 0.546, 23.514], [2.782, 5.844, 19.216], [0.518, 2.302, 21.501], [3.046, 9.297, 21.699], [1.839, 0.492, 19.857], [9.769, 5.796, 23.088], [7.182, 4.047, 21.992], [5.767, 2.302, 21.508], [0.819, 2.403, 19.384], [6.986, 6.016, 17.534], [3.372, 7.546, 23.513], [0.421, 9.184, 19.397], [3.045, 5.797, 21.701], [4.207, 7.751, 16.424], [9.053, 0.468, 11.88], [5.5, 3.135, 15.382], [1.931, 10.487, 12.622], [6.607, 6.047, 15.72], [3.233, 3.922, 16.532], [4.476, 7.042, 19.286], [1.776, 10.04, 14.268], [10.203, 10.382, 16.319], [1.58, 6.944, 15.881], [3.415, 10.166, 14.868], [9.765, 5.519, 19.426], [4.259, 1.801, 17.324], [3.899, 9.234, 17.872], [5.68, 1.694, 16.33], [0.82, 0.742, 15.124], [9.171, 1.138, 16.901], [6.711, 2.179, 17.662]]}, "run_times": ["melt and quench of 2 cells with the learned potential PET-MAD, 64 runs (162 atoms): 2,078 to 6,622 s each on 4 vCPUs (AMD EPYC, Intel Xeon).", "r²SCAN relaxation, 127 runs (162 atoms): 109 to 910 s each on 16 vCPUs (AMD EPYC, Intel Xeon).", "HSE06 single point, 3 runs (162 atoms): 580 to 706 s each on 16 vCPUs (AMD EPYC)."]}